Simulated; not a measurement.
{"formula": "Ti2GeSi", "space_group": "Amm2", "property": "surface energy and work function", "of": {"face": "(0 0 1)", "terminations": ["Ti, with Ge at 0.54 Å beneath it as cut", "Ti, with Si at 0.51 Å beneath it as cut"]}, "method": {"name": "r²SCAN on a slab", "program": "dft", "known_error": "In our r²SCAN tests, work functions were 0.2 eV too low on average and up to 0.7 (37 faces of 16 crystals), and five elements' mean surface energies within 21% of measurement; compounds' are untested."}, "notes": ["The surface stress is rough: in our test on one face of a metal, it went from 0.8 to 1.9 N/m with the mesh and the thickness.", "The cut breaks 30.9 Ti–Ti (3.25 Å), 7.7 Ti–Ge (2.57 Å) and 7.7 Ti–Si (2.53 Å) bonds per nm², for the two new faces together.", "The slab's two sides differ, so its energy and stress are their means, and any pair of numbers is in the order of the terminations.", "The slab is bare and stoichiometric. A learned potential (PET-OMat) chose its cut and starting positions, from which r²SCAN relaxed it, with its middle held. A reconstruction may have been missed, and no other thickness was tried."], "values": {"mean_surface_energy_J_per_m2": 1.7, "work_function_eV": [3.44, 3.58], "mean_tensile_surface_stress_averaged_over_directions_N_per_m": 0.0, "outer_atoms_move_out_from_slab_middle_A": [{"Ti": -0.27}, {"Ti": -0.18}]}, "structure": {"cell": {"a": 3.633, "b": 3.563, "c": 9.473}, "sites": [["Ti", "2a", 0, 0, 0], ["Ti", "2b", 0.5, 0, 0.2858], ["Ge", "2a", 0, 0, 0.7285], ["Si", "2b", 0.5, 0, 0.5533]], "relaxed_in": "r²SCAN", "starting_structure": "a calculated one from the Alexandria database", "slab": {"atoms": 12, "thickness_A": 14.2, "surface_cell": {"a": 3.56, "b": 3.63, "gamma": 90.0}}}, "ground_state": {"method": "r²SCAN", "program": "dft", "energy_above_hull_meV_per_atom": 34, "magnetic_order": "none"}, "notes_on_the_results": {"notes": ["Another cut of this face gives 1.57 J/m², as the mean of its two sides."]}, "run_times": {"this_property": ["The learned potential PET-OMat, first guess at the structure, which DFT may not use (4 atoms): 7 s on 4 vCPUs (AMD EPYC).", "The learned potential PET-OMat, screening and relaxations of candidate slabs, 3 runs (at most 112 atoms): from 23 s (1 face) to 1.9 min (12 faces) on 16 vCPUs, summing to 2.9 min.", "r²SCAN relaxation in a fixed cell, 4 runs (cell with vacuum, 5 steps): from 14 s (12 atoms, 110 k-points) to 51 s (24 atoms, 64 k-points) on 16 vCPUs (AMD EPYC), summing to 1.8 min.", "r²SCAN single point, 2 runs (cell with vacuum): 30 s (16 atoms, 256 k-points) and 47 s (24 atoms, 121 k-points) on 16 vCPUs (AMD EPYC).", "r²SCAN single point, 5 runs: from 41 s (4 atoms, 4,608 k-points) to 62 s (4 atoms, 3,267 k-points) on 4 vCPUs (AMD EPYC), summing to 4.4 min.", "Together these used 1.9 vCPU-hours.", "These runs were for 4 cuts of its faces together."]}}